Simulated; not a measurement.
{"formula": "FrSc(SeO4)2", "space_group": "P-3", "property": "point defect", "of": {"defect": "V on Sc's site"}, "method": {"name": "r²SCAN supercell at one k-point, searched from several starting structures in PBEsol, corrected for its size, and set against HSE06's band edges", "program": "VASP 6.6.1, with our DFT code for the band edges and the permittivity, and pydefect 0.10.1 for the correction", "known_error": "Twenty-nine levels of Ti to Cu, nearly all in tetrahedral semiconductors, were 0.2 eV from measured ones on average, but both in gaps of over 3.5 eV were 0.8 too high; formation energies were 0.5 eV off for Schottky and Frenkel pairs, nearly all in halides, and a like calculation of neutral oxygen vacancies was 0.8 eV off."}, "notes": ["Charges from +2 to −4 were calculated, in a supercell of 48 atoms whose images lie 10.5 Å apart. There, at one mean-value k-point, away from Γ, VASP relaxed 31 defect structures with PBEsol, and then, with r²SCAN, the best at each charge that the defect held. A relaxation stops, often at its first step in the second functional, once it is predicted to gain under 4 meV more in the first or 8 meV in the second, and that gain is counted. One that runs out of steps may have up to 50 meV left. The size correction (after Kumagai and Oba) uses a static permittivity of 7.2 to 7.3 by axis.", "The band edges are HSE06's, by our DFT code, 6.2 eV apart. Aligned by the mean electrostatic potential, HSE06's valence-band top lies 0.83 eV below r²SCAN's, and its conduction-band bottom 0.55 eV above r²SCAN's, whose gap is 4.83 eV with the supercell's settings. These values leave out spin–orbit coupling, which narrows the ground state's gap by 0.04 eV. Unless it is said below, a deep level stays put while those edges move, so its depth changes by that edge's shift.", "Only the nearest neighbours are listed, so longer bonds may be left out.", "The remaining notes are on the crystal's structure and ground state.", "Nearly all the compounds of Fr from which the hull is built are copies of like elements' compounds, so a missing competing phase is likelier than usual.", "The gap in r²SCAN is typically 20 to 30% too narrow, by our tests."], "caution": "Some of these results are doubtful; see the notes after them.", "structure": {"cell": {"a": 5.263, "c": 9.144}, "sites": [["Fr", "1a", 0, 0, 0], ["Sc", "1b", 0, 0, 0.5], ["Se", "2d", "1/3", "2/3", 0.304], ["O", "2d", "1/3", "2/3", 0.1271], ["O", "6g", 0.0678, 0.3486, 0.3646]], "relaxed_in": "r²SCAN", "starting_structure": "a guess, made by putting other elements into another crystal's structure, with its cell estimated from like compounds, by learned potentials and a fit to DFT's volumes"}, "values": {"stable_charges": null, "transition_levels": null, "formation_energy_with_fermi_level_at_valence_band_top_eV": null, "formation_energy_with_fermi_level_in_mid_gap_eV": null}, "ground_state": {"method": "r²SCAN", "program": "our DFT code", "energy_above_hull_meV_per_atom": 0, "magnetic_order": "none"}, "notes_on_the_results": {"notes": ["The defect's levels aren't settled, since at a charge of −4 the whole cell rearranged. Started from the same rearrangement, the perfect supercell gains nothing that matters in PBEsol, so the rearrangement is the defect's own, and reaches too far for this cell.", "The study goes on without counting those runs of the defect, so none of the numbers below is settled. That leaves no calculated state at a charge of −4, though one there may be stable. It may lie far lower, so any formation energy below may be far too high, and any charge beyond those that were calculated is a guess. As the Fermi level rises through the gap, the defect's charge goes from +2 to +1, then 0, then −1, then −2, then −3. (+2/+1) lies 1.26 eV above the valence-band top and 4.96 eV below the conduction-band bottom. (+1/0) lies 2.50 eV above the valence-band top and 3.71 eV below the conduction-band bottom. (0/−1) lies 3.65 eV above the valence-band top and 2.56 eV below the conduction-band bottom. (−1/−2) lies 4.23 eV above the valence-band top and 1.99 eV below the conduction-band bottom. (−2/−3) lies 6.00 eV above the valence-band top and 0.21 eV below the conduction-band bottom.", "At a charge of +2, it has 6 O at 1.88 Å, where Sc had 6 O at 2.09 Å. At a charge of +1, with one unpaired electron and 88% of the atoms' spin on one V, it has 6 O at 1.93 Å, where Sc had 6 O at 2.09 Å. At a charge of 0, with two unpaired electrons and 93% of the atoms' spin on one V, it has 6 O at 2.00 Å, where Sc had 6 O at 2.09 Å. At a charge of −1, with one unpaired electron and 83% of the atoms' spin on one V, it has 6 O at 1.61 to 2.08 Å, where Sc had 6 O at 2.09 Å, and one O atom has moved 0.9 Å off its site. At a charge of −2, it has 6 O at 1.62 to 2.17 Å, where Sc had 6 O at 2.09 Å, and lies 0.3 Å off the site, and 3 O atoms have moved 0.8 to 0.9 Å off their sites.", "Formation energy, not settled: 1.43 eV with the Fermi level in mid-gap (−2.33 eV at the valence-band top and −3.33 eV at the conduction-band bottom), with chemical potentials, counted from the elements at 0 K, of −7.62 eV for V and −9.74 eV for Sc, in equilibrium with solid Fr₂SeO₄ (structure by analogy), solid SeO₂ from the Materials Project, solid FrSc(SeO₃)₂ (structure by analogy) and solid FrV₃O₆(SeO₃)₂ (structure by analogy). By these energies the crystal can't form from O₂ at 1000 K and 1 bar (−1.10 eV for O), so the growth that needs the least of that gas is taken, whether or not it is the best. Where the energy is below zero, the defect would form until it had moved the Fermi level.", "At a charge of −1 the defect can capture a hole from the valence-band top, which frees 3.65 eV. Its luminescence isn't settled, since its levels aren't, so these numbers are only for information. The atoms then move, by 7.9 amu^½ Å in mass-weighted distance, and give 1.84 eV to phonons, so the emission peaks at 1.82 eV. Of that relaxation, 0.37 eV is the correction for the cell's size, mostly for the ions' polarisation beyond it. The motion and its forces are only those within the cell. By the forces that set off that motion, the phonons' mean energy is 42 meV, and so the Huang–Rhys factor is 43. That makes the band 0.66 eV wide at half its height in the cold, and 0.80 eV at 300 K. The two states' parabolas cross 0.45 eV up, which is the classical barrier to capture without light. Any error in HSE06's gap passes into these energies.", "At a charge of −4 at least one starting structure didn't settle, or rearranged the whole cell, and is left out. Where V has a partly filled d or f shell, its levels are less sure, since r²SCAN misplaces such a shell. That near the conduction-band bottom, and at so high a charge, (−2/−3) may not lie in the gap at all, given the error of the correction for the cell's size.", "These further numbers aren't settled. A state at a charge of −4 isn't counted, since the whole cell rearranged. If it is counted, then by r²SCAN's own states, at +2, +1, 0, −1, −2, −3 and −4, (−2/−4) lies 0.97 eV below the conduction-band bottom."]}, "run_times": {"this_property": ["Our DFT code, r²SCAN single point (12 atoms, 48 k-points): 10 s on 4 vCPUs (Intel Xeon).", "Our DFT code, HSE06 single point (12 atoms, 32 k-points): 19 s on 16 vCPUs (AMD EPYC).", "Our DFT code, r²SCAN single point with band energies (12 atoms, 144 k-points, bands at 4 k-points): 18 s on 4 vCPUs (Intel Xeon).", "Our DFT code, r²SCAN DFPT Γ-point phonons, permittivity and Born charges with their ground state (12 atoms, 48 k-points, 4×4×4 k-mesh for the field's response in a reduced basis, 128-point k-mesh for the sum of the electric susceptibility): 4.0 min on 16 vCPUs (Intel Xeon).", "pydefect, finite-size charge corrections, 31 runs: 1 to 4 s each on 4 vCPUs, summing to 62 s.", "Its runs, timed or not, include those on the perfect crystal, and any on an element, but not those behind its hull of competing phases."]}}